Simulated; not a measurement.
{"formula": "Li2MgSi", "space_group": "P-43m", "property": "spin–orbit splittings at the band edges", "method": {"name": "r²SCAN with spin–orbit coupling", "program": "dft", "known_error": "In our tests on 11 semiconductors with no atom heavier than tellurium, r²SCAN's split-off energies were typically 5% under the measured ones (in Carrier and Wei, arXiv:cond-mat/0403409), while its gaps are usually too narrow, and its spin splittings have had only one test against measurement (Sakano et al., arXiv:1205.3005)."}, "notes": ["The bands, and so the gap, were made self-consistent with spin–orbit coupling, with no atom moved.", "Coordinates of k are in the reciprocal axes of the conventional cell.", "The remaining notes are on the crystal's structure and ground state.", "A real form can lie above another if it is made at high pressure or temperature. DFT can also misrank two forms, as r²SCAN puts rutile above anatase, and hcp Co above bcc."], "caution": "The crystal's structure or ground state is in some doubt; see the notes after the results.", "structure": {"cell": {"a": 6.348}, "sites": [["Li", "1a", 0, 0, 0], ["Li", "3d", 0.5, 0, 0], ["Li", "4e", 0.227, 0.227, 0.227], ["Mg", "1b", 0.5, 0.5, 0.5], ["Mg", "3c", 0, 0.5, 0.5], ["Si", "4e", 0.7526, 0.7526, 0.7526]], "relaxed_in": "r²SCAN", "starting_structure": "a calculated one from the Materials Project"}, "values": {"r²SCAN_gap_without_the_coupling_eV": 0.36, "r²SCAN_gap_with_the_coupling_eV": 0.35, "valence_top_at": "near k = (0.21, 0.21, 0)", "conduction_bottom_at": "Γ", "valence_spin_splitting_meV": 0, "conduction_split_off_energy_eV": 0.007, "conduction_spin_splitting_meV": 0, "conduction_spin_splitting_coefficient_α_eV_Å": "under 0.05"}, "ground_state": {"method": "r²SCAN", "program": "dft", "energy_above_hull_meV_per_atom": 7, "magnetic_order": "none"}, "notes_on_the_results": {"notes": ["Without the coupling, the conduction edge at Γ is a threefold level. With it, the edge there is twofold, counting spins, and a fourfold level lies 7.2 meV higher, which is the split-off energy.", "Without the coupling, the valence edge isn't a threefold level that lies clear of the other bands, so it gets no split-off energy.", "Spins at the valence edge: the band's two branches lie within 1 meV of each other. The edge is a valley away from the k-points at which time reversal makes them meet, so it has no linear coefficient.", "Spins at the conduction edge: the band's two branches lie within 1 meV of each other. Near Γ they have no splitting that is linear in k, or one with a coefficient under 0.05 eV Å.", "The remaining notes are on the crystal's structure and ground state.", "The crystal lies 7 meV per atom above another structure of this formula, one from our own calculations in space group P6_3mc.", "In r²SCAN, a gap as narrow as this crystal's is often half the real one, or less."]}, "run_times": {"this_property": ["r²SCAN+SOC single point with band energies (16 atoms, 54 k-points, with a search for the band edges over many further k-points): 19 s on 16 vCPUs (AMD EPYC)."]}}